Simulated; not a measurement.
{"property": "core-level binding energies and their shifts (XPS)", "surface": "α-cristobalite SiO₂(101) with 4.9 single silanols per nm²", "species": "SiH2(NHtBu)2 (bis(tert-butylamino)silane), adsorbed whole. No atom of it is within bonding distance of the surface. It donates 1 hydrogen bond and accepts 2 hydrogen bonds.", "structure_from": "r²SCAN+rVV10 in our DFT code relaxed it, after a search with a learned potential. It's the lowest structure found in which the adsorbate stays whole, and its reactions, which may lead lower, weren't searched for. In that functional it lies at -1.14 eV from the clean slab and the free adsorbate.", "series": ["Core levels after adsorption of the disubstituted silanes, SiH2X2, on α-cristobalite SiO₂(101) with 4.9 single silanols per nm², changing the group X", "Core levels after adsorption of SiH2(NHtBu)2 on hydroxylated crystalline oxides, changing the oxide", "Core levels after adsorption of SiH2(NHtBu)2 on hydroxylated SiO₂, changing its form and face", "Core levels after adsorption of SiH2(NHtBu)2 on the metals, nitrides and oxides that meet in selective deposition, changing the surface", "Core levels after adsorption of SiH2(NHtBu)2 on α-cristobalite SiO₂(101), changing how the surface is ended"], "slab": "The slab was cut from the bulk crystal, with two sheets of tetrahedra. Its lowest layers are held at the bulk's places, and their cut bonds are capped with H. Its top was annealed with the learned potential PET-MAD-S 1.6, and r²SCAN+rVV10 then chose among several forms. Here its cell has 64 O, 33 Si, 38 H, 8 C and 2 N in all, on 1.63 nm², which makes 0.61 of the added species per nm².", "definition": "A binding energy is the energy that takes one electron out of that atom's core shell, with the other electrons relaxed and the nuclei held, as in the main line of an X-ray photoelectron spectrum (XPS). It counts from the clean face's vacuum level, with the substrate's own lines held where they are on the clean face, as spectra are aligned in practice. A measured spectrum counts from the sample's Fermi level, and so lies several eV lower, so it's the distances between the lines here, the substrate's included, that compare with one. A shift is this line less the other, so that a positive one is a higher binding energy. Its initial-state part is the change in the depth of the shell's Kohn–Sham level without a hole, and its final-state part is the rest, which is negative where the hole is better screened. Satellites, multiplets and vibrations are left out.", "method": "Plane-wave PAW DFT in VASP 6.6.1, in r²SCAN, HSE06 and PBEsol, all on that one structure, with a cutoff of 450 eV, real-space projectors, Gaussian smearing of 0.05 eV, the Γ point, and the Coulomb kernel cut off across the vacuum. The PAW files are O, Si_GW, H, C and N_GW. Each energy is the difference of two self-consistent total energies, with and without the hole (ΔSCF). The hole is spherical and has no spin, and the rest of the core is frozen. The runs have no spin. The electron leaves the slab. Our own classical correction turns the thin slab, with a hole in every cell, into a thick solid with one hole. It treats the hole as a charge in a layered dielectric (after Komsa and Pasquarello, Phys. Rev. Lett. 110, 095505, 2013), whose permittivity is the slab's own answer to a field in r²SCAN. With a hole the bands' fillings are held, with few or no empty bands, so VASP's warnings of too few bands and of their order are expected. The energy is minimised until a step gains under 3 meV, or for at most 16 steps (twice, if those still gain over 30), in PBEsol from the ground state's orbitals, and then in each other functional from the last one's. That aims at the state which grows out of the ground state, though where the hole pulls an empty level down, electrons can drift into it. Charges are Bader's, from critic2, and count the hole's own. They're only a rough guide to a shift, since a hole makes its atom's basin swell, and the border between two atoms of one element moves easily. So a species' gain of Bader electrons overstates what the hole draws from the slab, most of all where its atom is bonded to the surface. A bond here is a distance within about 0.4 Å of the sum of two covalent radii.", "scale": "The calculation gives only differences, so each functional is made to match one measured line of each element, which no shift depends on: Si 2p3/2 at 107.1 eV in SiH4 gas (our estimate from the 107.3 eV that Ozaki et al., 2016 give for Si 2p, which we take for the doublet's centre); N 1s at 405.52 eV in NH3 gas (as given by Jana and Herbert, 2023); C 1s at 290.84 eV in CH4 gas (as given by Wang and Chong, 2025); O 1s at 539.9 eV in H2O gas (as given by Ozaki et al., 2016).", "known_errors": "Our lab check was on OH, water and small molecules on oxides, half of them on TiO₂. r²SCAN missed 14 measured shifts between two lines of one element in one sample by 0.30 eV on average, or 11% of their mean size (HSE06 by 0.31 eV and PBEsol by 0.29 eV), and by 1.1 at most, and had the right sign in 14 of the 14 of 0.2 eV or more. It missed 4 distances between lines of unlike elements by 0.34 eV on average, or 0.16% (HSE06 by 0.26 eV and PBEsol by 0.53 eV), and by 0.5 at most. That met our own marks. It had no case like this one, with such a species on this sort of substrate, so these values' errors may be larger. On the molecules by which we chose the PAW files, r²SCAN's shifts differed on average from those of all-electron PySCF, whose whole core relaxes, by 0.18 eV for Si (7%; 6 molecules; 0.11 eV in the final-state part alone), 0.04 eV for N (1%; 8 molecules; 0.02 eV in the final-state part alone), 0.05 eV for C (1%; 10 molecules; 0.03 eV in the final-state part alone) and 0.03 eV for O (2%; 8 molecules; 0.05 eV in the final-state part alone). In tests on a few insulators and semiconductors, a line moved by 0.03 eV on average and 0.16 at most with the holes twice as far apart, at the same coverage (21 holes, in PBEsol); by 0.03 eV on average and 0.10 at most with a thicker slab (9 holes, in PBEsol); by 0.01 eV on average and 0.08 at most with a finer k-mesh (15 holes, in PBEsol); by 0.03 eV on average and 0.13 at most with a cutoff of 600 eV and exact projectors (9 holes, in r²SCAN). Between our thin slabs of one compound, the distance of the substrate's own lines from each other varies by up to about 0.4 eV (0.7 in SrTiO₃). No shift of a surface species from a free molecule was checked against measurements, and such a one also has the error of the face's vacuum level. The lines are for this coverage, and include the field of the species in the other cells. In three PBEsol tests outside metals, a quarter of the coverage moved a line by 0.14 to 0.37 eV, or 14 to 27% of the species' change to the vacuum level. A line also depends on its structure: bonds 0.02 Å shorter moved one molecule's Hf 4f by 0.22 eV.", "substrate": {"about": "Its own lines are of a hole on one atom near the clean slab's middle, which is only 4 Å under its outermost atoms, moved by their initial-state shifts to the mean of that element's atoms there.", "binding_energy_eV": {"Si 2p3/2": {"r²SCAN": 108.64, "HSE06": 108.69, "PBEsol": 108.4}, "O 1s": {"r²SCAN": 537.97, "HSE06": 537.95, "PBEsol": 537.94}}, "electronic_permittivity_in_the_slab's_middle_in_r²SCAN": 2.2, "change_of_the_vacuum_level_from_the_clean_face's_in_r²SCAN_eV": -0.76}, "lines": [{"line": "Si 2p3/2", "atom": "Si1", "which_is": "Si in SiH2(NHtBu)2 (which has no bond to the surface), bonded to 2 H and 2 N", "atoms_like_it_with_itself": 1, "bond_lengths_ang": {"H": [1.47, 1.48], "N": [1.73, 1.76]}, "height_over_the_clean_face's_outermost_heavy_atom_ang": 1.9, "binding_energy_eV": {"r²SCAN": 106.86, "HSE06": 106.9, "PBEsol": 106.78}, "shifts": [{"from": "the substrate's own line", "eV": {"r²SCAN": -1.78, "HSE06": -1.79, "PBEsol": -1.63}, "initial-state_part_in_r²SCAN_eV": -1.38, "final-state_part_in_r²SCAN_eV": -0.4}, {"from": "free SiH2(NHtBu)2's Si bonded to 2 H and 2 N", "eV": {"r²SCAN": 0.59, "HSE06": 0.59, "PBEsol": 0.57}, "initial-state_part_in_r²SCAN_eV": 1.25, "final-state_part_in_r²SCAN_eV": -0.66}], "in_r²SCAN": {"bader_charge_without_and_with_the_hole_e": [2.85, 2.38], "species'_gain_of_bader_electrons_with_the_hole": 0.09, "correction_for_the_hole's_images_already_included_eV": 2.27}}, {"line": "N 1s", "atom": "N2", "which_is": "N in SiH2(NHtBu)2 (which has no bond to the surface), bonded to H, C and Si", "atoms_like_it_with_itself": 2, "bond_lengths_ang": {"H": [1.02], "C": [1.49], "Si": [1.73]}, "hydrogen_bonds": ["accepted from O, 1.87 Å from the H", "donated to O, 2.10 Å from the H"], "height_over_the_clean_face's_outermost_heavy_atom_ang": 1.8, "binding_energy_eV": {"r²SCAN": 404.15, "HSE06": 404.19, "PBEsol": 404.24}, "shifts": [{"from": "free SiH2(NHtBu)2's N bonded to H, C and Si", "eV": {"r²SCAN": 0.59, "HSE06": 0.63, "PBEsol": 0.58}, "initial-state_part_in_r²SCAN_eV": 1.33, "final-state_part_in_r²SCAN_eV": -0.74}], "in_r²SCAN": {"bader_charge_without_and_with_the_hole_e": [-1.59, -1.37], "species'_gain_of_bader_electrons_with_the_hole": 0.11, "range_of_the_like_atoms'_initial-state_shifts_from_this_one_eV": [0.0, 0.17], "correction_for_the_hole's_images_already_included_eV": 2.27}}, {"line": "C 1s", "atom": "C3", "which_is": "C in SiH2(NHtBu)2 (which has no bond to the surface), bonded to N and 3 C", "atoms_like_it_with_itself": 2, "bond_lengths_ang": {"N": [1.49], "C": [1.53, 1.53, 1.53]}, "height_over_the_clean_face's_outermost_heavy_atom_ang": 2.2, "binding_energy_eV": {"r²SCAN": 291.78, "HSE06": 291.85, "PBEsol": 291.84}, "shifts": [{"from": "free SiH2(NHtBu)2's C bonded to N and 3 C", "eV": {"r²SCAN": 0.37, "HSE06": 0.38, "PBEsol": 0.33}, "initial-state_part_in_r²SCAN_eV": 0.99, "final-state_part_in_r²SCAN_eV": -0.62}], "in_r²SCAN": {"bader_charge_without_and_with_the_hole_e": [0.37, -0.71], "species'_gain_of_bader_electrons_with_the_hole": 0.07, "correction_for_the_hole's_images_already_included_eV": 2.28}}, {"line": "C 1s", "atom": "C4", "which_is": "C in SiH2(NHtBu)2 (which has no bond to the surface), bonded to 3 H and C", "atoms_like_it_with_itself": 6, "bond_lengths_ang": {"H": [1.09, 1.09, 1.09], "C": [1.53]}, "height_over_the_clean_face's_outermost_heavy_atom_ang": 2.4, "binding_energy_eV": {"r²SCAN": 290.4, "HSE06": 290.42, "PBEsol": 290.4}, "shifts": [{"from": "free SiH2(NHtBu)2's C bonded to 3 H and C", "eV": {"r²SCAN": 0.24, "HSE06": 0.24, "PBEsol": 0.22}, "initial-state_part_in_r²SCAN_eV": 0.82, "final-state_part_in_r²SCAN_eV": -0.58}], "in_r²SCAN": {"bader_charge_without_and_with_the_hole_e": [-0.03, -1.09], "species'_gain_of_bader_electrons_with_the_hole": 0.05, "range_of_the_like_atoms'_initial-state_shifts_from_this_one_eV": [-0.06, 0.1], "correction_for_the_hole's_images_already_included_eV": 2.31}}], "agreement_of_the_functionals": {"shifts_whose_sign_they_agree_on": 5, "shifts_whose_sign_they_disagree_on": 0, "their_mean_span": "0.06 eV, or 9% of the shifts' mean size"}, "clean_face's_top_atoms'_binding_energies_in_r²SCAN_eV": ["Si bonded to 4 O, 1.4 Å deep: 108.74", "Si bonded to 4 O, 1.8 Å deep: 108.64", "Si bonded to 4 O, 2.3 Å deep: 108.73", "Si bonded to 4 O, 2.9 Å deep: 108.63"], "structure": {"about": "In Å, with z along the outward normal. The atoms with lines are numbered, and the rest of the species and the slab's nearest atoms follow.", "cell_ang": [[12.857, 0.0, 0.0], [-2.052, 12.692, 0.0], [0.0, 0.0, 23.0]], "atoms": ["Si1 0.00 0.00 0.00", "N2 0.30 1.70 -0.09", "C3 1.57 -2.38 0.31", "C4 0.23 4.06 0.50", "H -0.91 -0.27 1.14", "H -0.66 -0.41 -1.25", "C 0.47 2.65 1.05", "C -0.55 2.36 2.14", "C 1.89 2.55 1.61", "H 0.43 4.81 1.28", "H 0.89 4.27 -0.34", "H -0.81 4.17 0.18", "H -0.36 1.40 2.63", "H -0.51 3.14 2.90", "H -1.56 2.33 1.73", "H 2.04 3.27 2.42", "H 2.63 2.75 0.84", "H 2.07 1.55 2.02", "H 1.00 1.95 -0.80", "C 1.25 -2.70 1.76", "C 0.56 -3.05 -0.62", "C 2.98 -2.85 -0.03", "N 1.51 -0.90 0.08", "H 1.96 -2.22 2.44", "H 0.24 -2.37 2.03", "H 1.30 -3.78 1.94", "H -0.47 -2.77 -0.38", "H 0.74 -2.80 -1.66", "H 0.64 -4.14 -0.51", "H 3.72 -2.35 0.61", "H 3.23 -2.65 -1.07", "H 3.07 -3.93 0.14", "H 2.19 -0.45 0.69", "H 2.22 -0.56 -1.45", "H -0.80 2.36 -1.45", "O 2.54 2.85 -1.91", "H 2.87 1.93 -1.95", "H 0.93 -7.49 -1.81", "O -1.52 -1.70 -3.25", "O 3.32 -2.44 -3.70", "O 0.98 -1.49 -4.04", "O -0.39 0.68 -3.73", "O 2.63 -0.23 -2.31", "O -1.14 2.82 -2.25", "O 0.63 -6.58 -1.89", "O 2.21 -4.82 -3.21", "Si -0.50 -0.86 -4.19", "O -3.09 -3.42 -1.89", "Si 2.49 -1.05 -3.69", "O -0.37 -4.99 -3.68", "H -2.85 -4.35 -1.83", "H 5.99 -1.11 -1.80", "Si 0.96 -5.84 -3.31", "O 1.32 4.47 -3.62", "Si 3.24 -3.99 -4.15", "Si 2.68 3.65 -3.32", "Si -1.23 2.07 -3.69"]}, "run_times": ["the ground state of a slab in VASP, in PBEsol and then r²SCAN and then HSE06, with its answer to a field (145 atoms): 1,659 s on 16 vCPUs (AMD EPYC).", "a core hole of a slab in VASP, in PBEsol and then r²SCAN and then HSE06, 4 runs (145 atoms): 637 to 938 s each on 16 vCPUs (AMD EPYC)."]}